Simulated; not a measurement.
{"formula": "Y2V4Si3C3", "space_group": "C2/c", "property": "plasma frequency and Fermi velocity", "method": {"name": "r²SCAN", "program": "The DFT code and BoltzTraP2 26.3.1", "known_error": "In our tests on 28 metals, its plasma frequencies missed the measured ones by 13% in the median and were mostly too high, most of all in the magnets Fe and FeSn, at 1.7 and 2.6 times the measured."}, "notes": ["BoltzTraP2 interpolated the bands from 1469 irreducible k-points. The sums over the Fermi surface are at 300 K, without spin–orbit coupling. The plasma frequency is Drude's, unscreened. All electrons are taken to have one mean free path λ, which isn't calculated. Correlations that make electrons heavier are left out.", "These are the figures of the magnetic order that is given, and can change much with that order."], "caution": "The crystal's structure or ground state is in some doubt; see the notes after the results.", "values": {"plasma_frequency_eV": 2.41, "rms_fermi_velocity_1e5_m_per_s": 2.24, "resistivity_times_mean_free_path_1e-16_ohm_m2": 20.2, "lowest_plasma_frequency_eV": 1.71, "highest_plasma_frequency_eV": 2.73, "resistivity_times_mean_free_path_along_best_axis_1e-16_ohm_m2": 16.2, "resistivity_times_mean_free_path_along_worst_axis_1e-16_ohm_m2": 37.4, "spin_polarisation_of_current_percent": -6}, "structure": {"cell": {"a": 9.227, "b": 5.307, "c": 13.355, "beta": 103.72}, "sites": [["Y", "8f", 0.0379, 0.0796, 0.8791], ["V", "8f", 0.1111, 0.4046, 0.0783], ["V", "8f", 0.2284, 0.424, 0.4216], ["Si", "4e", 0, 0.4234, 0.25], ["Si", "8f", 0.2478, 0.161, 0.2515], ["C", "4c", 0.25, 0.25, 0], ["C", "8f", 0.0897, 0.2691, 0.5]], "relaxed_in": "r²SCAN", "starting_structure": "a calculated one from the Open Quantum Materials Database"}, "ground_state": {"method": "r²SCAN", "program": "dft", "energy_above_hull_meV_per_atom": 103, "magnetic_order": "ferromagnetic", "kind_of_order_is_decided_in_this_method": false}, "notes_on_the_results": {"notes": ["The plasma frequency is 2.73 eV at 4° from a, 2.66 along b and 1.71 at 4° from the normal to the ab plane, with a root mean square of 2.41.", "The resistivity times λ is 16.2 × 10⁻¹⁶ Ω m² at 5° from a, 16.7 along b and 37.4 at 5° from the normal to the ab plane, with a harmonic mean of 20.2.", "The mean plasma frequency is 1.65 eV for the majority spin and 1.76 eV for the minority spin, which add in squares. In these sums the two spins have 0.30 and 0.28 states per eV and atom, with root-mean-square velocities of 2.13 and 2.36 × 10⁵ m/s. With one relaxation time, the current's spin polarisation is 6%, in favour of the minority spin.", "The remaining notes are on the crystal's structure and ground state.", "The magnetic order is undecided, since the lowest states are too close to rank with confidence. DFT often gives a metal weak moments that the real one lacks, so this one's may not be real."]}, "run_times": {"this_property": ["r²SCAN single point with band energies, 9 runs (24 atoms, 288 k-points, spin-polarised): from 58 s (bands at 70 k-points) to 4.5 min (bands at 489 k-points) on 16 vCPUs, summing to 25 min.", "BoltzTraP2, band interpolation and Boltzmann transport, 4 runs (24 atoms): from 4 s (24 bands, 70 irreducible k-points) to 21 s (25 bands, 1,469 irreducible k-points) on 4 vCPUs (AMD EPYC), summing to 38 s.", "Together these used 6.7 vCPU-hours."]}}